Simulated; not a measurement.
{"formula": "Sr2GeSi2", "space_group": "C2/m", "property": "Bader charges", "method": {"name": "r²SCAN, with Bader's analysis of the density", "program": "our DFT code", "known_error": "In our tests on over 100 crystals, our DFT code's and VASP's mean charges of an element differed by 0.01 e in the median, and by about 0.3 e at most, in perchlorates, where our DFT code's match a calculation with all the electrons."}, "notes": ["Sites are numbered by element in the order of the structure's list, and are given only where an element's atoms differ by 0.05 e or more.", "A Bader charge is not an oxidation state: in a salt it's usually smaller, and in an alloy it also counts how the atoms share the space.", "Our own script averages the atoms' charges, and gives any maximum of the density on a bond between two like atoms of a non-metal or metalloid to those atoms.", "Electrons between the atoms, as in an electride, count as an atom's unless the density has a maximum there."], "structure": {"cell": {"a": 11.602, "b": 4.659, "c": 10.51, "beta": 114.19}, "sites": [["Sr", "4i", 0.1072, 0, 0.4093], ["Sr", "4i", 0.2817, 0, 0.8497], ["Ge", "4i", 0.4549, 0, 0.1875], ["Si", "4i", 0.0401, 0, 0.9154], ["Si", "4i", 0.3982, 0, 0.3891]], "relaxed_in": "r²SCAN", "starting_structure": "a calculated one from the Alexandria database"}, "values": {"mean_charges_e": {"Sr": 1.34, "Ge": -0.9, "Si": -0.89}, "charges_of_unlike_sites_e": {"Sr1": 1.3, "Sr2": 1.37, "Si1": -0.65, "Si2": -1.13}, "mean_basin_volumes_Å3": {"Sr": 20.5, "Ge": 28.7, "Si": 29.9}}, "ground_state": {"method": "r²SCAN", "program": "our DFT code", "energy_above_hull_meV_per_atom": 90, "magnetic_order": "none"}, "run_times": {"this_property": ["Our DFT code, r²SCAN single point with Bader charges (10 atoms, 384 k-points): 16 s on 16 vCPUs (Intel Xeon)."]}}